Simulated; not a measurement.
{"material": "amorphous Si₆₃C₂₃H₁₄ at 2.222 g/cm³", "nominal_atomic_percent": {"C": 23.0, "H": 14.0, "Si": 63.0}, "how_its_cells_were_made": "Learned potentials (NEPs) cooled 6 melts of about 113 atoms (starting temperature 2800 to 3400 K) at 6.2 to 100 K/ps, at the stated density. Of several coolings of each, the amorphous one of lowest energy was annealed by the learned potential PET-MAD. The amorphous ones were 1 from NEP89 and 5 from the NEP fitted to PBEsol. VASP, in r²SCAN+rVV10 without spin, then relaxed each glass's atoms at 0 K. Springs hindered gas molecules from forming while it was hot. The density is an input. So fast a quench leaves far more dangling bonds than a real film has, and the composition may really crystallise or unmix.", "cell": "Number 5 of 6. One cell's values scatter about the glass's.", "atoms_in_the_cell": {"C": 26, "H": 16, "Si": 72}, "structure": {"method": "A learned potential's quench, last relaxed in r²SCAN+rVV10 by our DFT code.", "cubic_cell_side_angstrom": 12.066, "positions_angstrom": {"C": [[4.79, 7.27, 3.0], [7.2, 8.77, 10.54], [4.75, 10.24, 4.26], [11.3, 11.74, 1.81], [7.14, 9.15, 7.65], [5.68, 6.35, 10.03], [4.98, 0.7, 2.28], [0.49, 8.95, 1.76], [9.54, 11.99, 4.03], [7.01, 11.53, 5.76], [4.24, 8.04, 11.9], [4.72, 7.92, 6.08], [4.26, 8.85, 8.97], [0.04, 10.39, 4.51], [4.39, 9.93, 1.66], [7.14, 8.18, 1.44], [9.83, 9.15, 0.08], [2.12, 11.42, 2.53], [9.71, 9.16, 3.03], [0.21, 1.42, 4.48], [7.21, 10.83, 2.79], [11.75, 7.17, 4.1], [7.27, 1.82, 3.8], [7.28, 8.41, 4.71], [9.65, 9.92, 6.1], [2.37, 8.57, 4.15]], "H": [[6.25, 5.07, 3.92], [1.04, 6.97, 6.47], [3.45, 5.44, 0.33], [1.87, 3.67, 4.94], [4.39, 5.21, 5.59], [9.87, 3.58, 10.74], [2.58, 3.19, 7.74], [4.93, 10.52, 7.0], [8.71, 2.48, 8.99], [8.22, 0.63, 8.01], [11.32, 6.9, 11.48], [2.64, 5.83, 4.0], [3.01, 9.94, 6.31], [11.77, 5.19, 10.84], [9.14, 0.49, 11.67], [6.58, 11.22, 9.42]], "Si": [[3.29, 10.39, 9.67], [10.39, 1.14, 5.21], [10.78, 9.65, 1.51], [0.07, 0.21, 0.17], [7.45, 6.23, 1.23], [2.91, 7.06, 3.18], [11.75, 3.29, 8.26], [5.16, 11.36, 5.63], [2.92, 6.69, 11.75], [10.03, 2.53, 9.68], [7.45, 6.58, 5.73], [5.35, 2.04, 3.54], [8.02, 9.23, 0.1], [11.72, 6.74, 5.94], [5.33, 8.97, 7.48], [10.33, 0.44, 10.72], [3.16, 0.75, 1.75], [1.24, 7.17, 1.38], [5.36, 8.07, 10.38], [5.77, 3.48, 9.61], [3.48, 9.79, 12.06], [7.79, 11.45, 1.1], [10.44, 11.49, 6.96], [0.62, 8.8, 3.7], [11.21, 4.42, 6.01], [5.42, 8.42, 4.45], [1.2, 2.52, 11.92], [0.6, 10.95, 6.35], [1.68, 2.0, 7.89], [9.69, 0.38, 2.24], [1.22, 9.85, 8.5], [7.7, 12.05, 4.12], [5.21, 1.7, 7.9], [7.83, 9.06, 3.0], [4.09, 1.41, 5.65], [4.96, 2.76, 11.77], [9.34, 5.39, 2.68], [11.93, 5.67, 2.8], [10.24, 10.31, 4.42], [2.45, 5.92, 9.55], [8.33, 7.21, 10.01], [0.69, 3.31, 4.07], [3.21, 10.04, 3.24], [8.09, 2.17, 2.11], [7.79, 9.8, 6.04], [9.78, 10.92, 9.14], [0.7, 4.33, 10.14], [10.32, 8.37, 7.03], [7.06, 5.43, 10.77], [2.15, 2.93, 2.05], [5.19, 6.1, 6.48], [4.69, 5.41, 8.84], [3.4, 0.66, 9.16], [1.61, 0.97, 5.81], [5.42, 11.02, 2.68], [10.41, 7.95, 10.93], [4.43, 3.73, 1.98], [8.22, 7.55, 7.71], [0.45, 11.87, 3.33], [8.97, 4.79, 5.09], [7.26, 0.96, 6.93], [10.1, 7.41, 3.4], [8.29, 2.5, 5.29], [5.65, 5.63, 2.67], [2.55, 7.96, 8.31], [6.24, 1.2, 0.89], [2.94, 8.47, 5.99], [1.47, 10.41, 0.97], [5.21, 8.27, 1.46], [11.21, 9.09, 9.08], [3.14, 1.36, 11.44], [7.54, 10.08, 9.24]]}}, "density": {"method": "It's an input.", "g_per_cm3": 2.22}, "pressure": {"method": "The static pressure at that density, in r²SCAN+rVV10 by our DFT code.", "known_error": "It was within 1.5 GPa of VASP's in 19 films. It depends on the quench, and isn't a prediction of a deposited film's stress.", "gpa": -2.8}, "thermal_conductivity": {"method": "Calculated by the harmonic theory of Allen and Feldman, in r²SCAN+rVV10 without spin, by our plane-wave PAW DFT code. That relaxed the cell's atoms again at its volume, to 0.003 eV/Å, and found its force constants by perturbation theory, at 500 eV and the k-point (¼, ¼, ¼). They were interpolated to 4×4×4 wavevectors. The long-ranged forces of the Born charges are left out in this cell, where the filled and empty levels at that k-point, which may be a defect's, lie within 0.5 eV, and the levels there are smeared by 0.05 eV. A mode's diffusivity sums its couplings to the others by the heat flux, and we gave that sum's delta function a Gaussian's standard deviation of 1.2 meV, which is four spacings of the lower half of the modes. The modes have Bose–Einstein statistics, and the structure is frozen at every temperature. Anharmonicity, the long free paths of sound waves, any electrons' heat and a film's interfaces are left out.", "known_error": "It failed its check, and can read far too low. For 17 films of silicon nitride, silicon and carbon at room temperature, it gave a median 0.7 of the measured value, and 0.4 to 1.0 for eight in ten. It told them apart no better than one constant does. Hydrogenated silicon came out at a third of the measured value, and a bulk diamond-like carbon at under a tenth. Three carbon films read 0.8 to 1.5 at room temperature, and 0.4 to 0.9 at 100 K.", "cautions": ["Some of these results are doubtful; see the notes after them."], "at_300_k_w_per_m_k": 0.674, "along_x_y_and_z_at_300_k_w_per_m_k": [0.831, 0.5, 0.691], "by_temperature_w_per_m_k": {"100 K": 0.354, "150 K": 0.495, "200 K": 0.582, "250 K": 0.638, "300 K": 0.674, "400 K": 0.717, "500 K": 0.739, "600 K": 0.752}, "notes_on_the_results": {"cautions": ["In this cell, halving or doubling the Gaussian changes the value at 100 K by 15%."]}}, "run_times": ["r²SCAN+rVV10 relaxation, perturbation theory and Allen–Feldman sums in our DFT code (114 atoms): 1,583 s on 16 vCPUs (AMD EPYC)."]}